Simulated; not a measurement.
{"material": "amorphous Si₃₆Al₃₁Ti₁₇Na₁₆ oxide", "family": "silicate glasses and oxynitrides", "design": {"base": "Si", "second": "Ti", "second_percent": 17, "third": "Na", "third_percent": 16, "fourth": "Al", "fourth_percent": 31, "nitrogen": 0}, "nominal_atomic_percent": {"Al": 11.9, "Na": 6.14, "O": 61.61, "Si": 13.82, "Ti": 6.53}, "method": "One cell of this glass, which learned potentials quenched from the melt and DFT then relaxed. One cell's values scatter about the glass's. Springs kept the hot anions from pairing. So fast a quench leaves more disorder than a real glass has, and the composition may really crystallise or unmix. VASP then calculated the cells in r²SCAN+rVV10 at one k-point, without spin. A cell counts as relaxed if no force is over 0.15 eV/Å. A learned potential proposes how the ions follow a strain or a field, and directions in which it slides are pinned. That can leave one cell's modulus a fifth too high. The moduli are Voigt's averages, an upper bound. Neighbours are counted within 1.32 times the cation's usual distance to its three nearest anions, and their means are over the cations. The mean bond length averages each kind of bond's median. The formation energy is from the elements' crystals and molecules, whose runs had their own cutoff and k-meshes, with no correction. The electrons' responses are plain r²SCAN's. The spectrum is of independent electrons on a finer mesh, with the empty bands raised by HSE06's shift. Tauc's line is fitted where α is 30,000 to 200,000 per cm, and no gap is given where it ends well below the cells' lowest transitions. The index is at 633 nm, from ε∞ in a finite field, with that spectrum's dispersion.", "check_against_measurements": {"summary": "Against measurements on dense films and bulk glasses of oxides and oxynitrides, this method's mean error, and its root-mean-square error in a change, were: density 1% low and 5% (45 cases); Young's modulus 18% low and 21% (29 cases); index 1% high and 3% (34 cases); dielectric constant κ 3% low and 37% (76 cases); Tauc gap 13% low and 23% (31 cases, and 1 with no value). Over amorphous materials of all sorts, they were 1% high and 2% for 50 bond lengths, and 1% high and 13% for 53 coordination numbers. No formation energy or thermal conductivity was compared.", "properties": {"density": {"bar": "met", "least_change_taken_as_resolved": "12%"}, "Young's modulus": {"bar": "missed, with an error in a change of 21% (23% among films), against a bar of 11% and 64% for predicting no change", "least_change_taken_as_resolved": "26%"}, "refractive index": {"bar": "missed, with an error in a change of 4.1% among films, against a bar of 3.5% and 19% for predicting no change", "least_change_taken_as_resolved": "7%"}, "dielectric constant κ": {"bar": "missed, with an error in a change of 37% (45% among films), against a bar of 15% and 90% for predicting no change", "least_change_taken_as_resolved": "45%"}, "Tauc gap": {"bar": "missed, with an error in a change of 23%, against a bar of 9% and 39% for predicting no change", "least_change_taken_as_resolved": "26%"}, "mean bond length": {"bar": "missed, with an error in a change of 2.7% among films, against a bar of 2% and 22% for predicting no change", "least_change_taken_as_resolved": "4%"}, "mean coordination number": {"bar": "missed, with an error in a change of 13% (15% among films), against a bar of 10% and 69% for predicting no change", "least_change_taken_as_resolved": "17%"}}}, "atoms_in_the_cell": {"Al": 12, "Na": 6, "O": 63, "Si": 14, "Ti": 7}, "density_g_per_cm3": 2.707, "youngs_modulus_gpa": 67.86, "mean_coordination": 4.513, "mean_bond_length_angstrom": 1.891, "formation_energy_ev_per_atom": -3.026, "static_dielectric_constant": 7.249, "refractive_index": 1.65, "tauc_gap_ev": 4.401, "bulk_modulus_gpa": 40.705, "shear_modulus_gpa": 27.763, "electronic_dielectric_constant": 2.661, "hse06_gap_between_levels_at_gamma_ev": 4.24, "failures": [], "structure_from_the_learned_potential": {"cubic_cell_side_angstrom": 11.118, "positions_angstrom": {"Al": [[8.373, 5.839, 5.14], [9.85, 7.953, 5.766], [10.354, 2.315, 8.097], [7.031, 7.892, 7.202], [9.921, 7.603, 2.6], [9.851, 4.307, 10.344], [0.16, 4.246, 4.54], [10.372, 11.023, 5.607], [4.254, 0.188, 6.098], [4.554, 7.551, 5.098], [2.355, 2.205, 9.166], [5.789, 7.393, 9.94]], "Na": [[7.331, 10.218, 5.323], [6.637, 8.185, 1.618], [7.181, 0.942, 8.099], [3.207, 4.085, 5.845], [2.485, 7.033, 2.806], [1.775, 0.849, 0.492]], "O": [[9.337, 7.093, 4.232], [9.139, 8.476, 9.722], [2.054, 5.021, 1.49], [0.88, 2.802, 5.172], [2.792, 7.733, 5.152], [0.325, 7.54, 6.202], [3.152, 1.535, 6.247], [1.031, 11.078, 5.121], [1.135, 2.654, 7.948], [4.117, 2.337, 9.235], [2.455, 6.228, 7.222], [8.851, 2.26, 7.035], [4.243, 7.829, 9.213], [8.359, 10.934, 9.825], [5.678, 6.498, 0.317], [7.367, 9.437, 7.968], [4.894, 10.994, 9.887], [7.646, 4.597, 6.621], [2.542, 9.514, 2.786], [8.508, 7.003, 6.584], [0.661, 0.444, 2.405], [8.72, 3.282, 0.017], [10.01, 9.344, 2.7], [4.93, 5.221, 2.551], [9.208, 0.675, 1.036], [4.486, 1.555, 0.721], [4.085, 4.446, 0.112], [10.832, 0.833, 7.037], [10.186, 1.687, 9.716], [9.065, 5.959, 10.004], [1.35, 5.459, 4.977], [4.622, 5.812, 5.088], [5.216, 3.457, 4.582], [6.443, 3.982, 0.876], [2.241, 5.75, 10.012], [6.688, 8.81, 10.465], [6.529, 1.911, 10.265], [10.986, 4.884, 0.323], [9.764, 4.089, 8.572], [4.815, 8.13, 3.397], [9.516, 0.559, 4.194], [11.033, 4.108, 2.857], [10.921, 10.551, 10.709], [5.92, 1.492, 3.068], [2.262, 0.427, 9.266], [1.908, 3.109, 10.614], [7.643, 2.617, 4.747], [8.908, 7.362, 1.154], [3.986, 10.393, 4.618], [7.06, 5.466, 4.081], [0.054, 7.598, 10.902], [5.915, 8.201, 5.949], [3.238, 1.196, 2.907], [0.248, 6.664, 2.379], [4.969, 10.427, 2.132], [2.461, 9.522, 10.995], [1.712, 8.63, 8.725], [7.029, 4.222, 9.364], [9.464, 9.598, 5.887], [9.588, 4.373, 5.241], [4.002, 10.264, 7.462], [5.83, 0.998, 5.727], [6.763, 6.738, 8.55]], "Si": [[5.527, 4.997, 4.057], [1.691, 6.783, 5.859], [7.201, 3.313, 10.752], [7.842, 9.426, 9.519], [4.12, 9.555, 3.229], [8.464, 3.327, 5.934], [2.479, 4.543, 11.097], [4.677, 0.931, 2.19], [6.122, 2.108, 4.558], [9.662, 0.462, 10.603], [0.434, 5.165, 1.784], [9.57, 7.321, 10.789], [4.96, 1.444, 10.273], [5.273, 5.081, 0.973]], "Ti": [[2.642, 7.043, 8.825], [1.97, 11.107, 3.526], [9.996, 0.001, 2.558], [3.412, 10.146, 9.155], [0.896, 9.14, 10.359], [1.351, 1.59, 6.333], [8.067, 5.251, 8.398]]}}, "structure_relaxed_by_dft": {"cubic_cell_side_angstrom": 11.047, "positions_angstrom": {"Al": [[8.297, 5.768, 5.107], [9.792, 7.847, 5.775], [10.285, 2.302, 8.043], [6.991, 7.915, 7.155], [9.85, 7.557, 2.604], [9.824, 4.305, 10.219], [0.168, 4.165, 4.514], [10.294, 10.899, 5.63], [4.247, 0.135, 6.014], [4.536, 7.516, 5.061], [2.307, 2.162, 9.108], [5.738, 7.402, 9.904]], "Na": [[7.341, 10.168, 5.103], [6.623, 8.065, 1.65], [7.114, 0.863, 7.982], [3.276, 4.022, 5.977], [2.547, 6.903, 2.782], [1.752, 0.924, 0.575]], "O": [[9.264, 7.036, 4.23], [9.109, 8.495, 9.669], [2.05, 4.975, 1.5], [0.799, 2.665, 5.108], [2.77, 7.668, 5.113], [0.322, 7.393, 6.208], [3.139, 1.478, 6.142], [1.011, 10.906, 5.138], [1.13, 2.646, 7.869], [4.062, 2.338, 9.115], [2.5, 6.166, 7.199], [8.778, 2.201, 6.994], [4.193, 7.867, 9.186], [8.31, 10.938, 9.805], [5.603, 6.473, 0.327], [7.296, 9.445, 7.953], [4.92, 10.945, 9.717], [7.567, 4.549, 6.557], [2.491, 9.426, 2.733], [8.437, 6.918, 6.593], [0.617, 0.464, 2.461], [8.674, 3.324, 11.03], [9.867, 9.302, 2.71], [4.83, 5.18, 2.551], [9.089, 0.779, 1.095], [4.445, 1.528, 0.659], [4.061, 4.379, 0.094], [10.764, 0.78, 7.054], [10.171, 1.742, 9.695], [9.068, 5.976, 9.865], [1.389, 5.335, 4.974], [4.619, 5.777, 5.113], [5.165, 3.408, 4.561], [6.41, 3.971, 0.9], [2.219, 5.723, 9.96], [6.661, 8.79, 10.461], [6.49, 1.96, 10.145], [10.922, 4.904, 0.304], [9.707, 4.082, 8.456], [4.775, 8.029, 3.332], [9.41, 0.533, 4.246], [10.949, 4.065, 2.83], [10.85, 10.563, 10.779], [5.886, 1.464, 3.005], [2.232, 0.385, 9.2], [1.864, 3.07, 10.552], [7.602, 2.593, 4.684], [8.876, 7.303, 1.135], [3.963, 10.283, 4.54], [7.007, 5.418, 4.015], [0.108, 7.617, 10.823], [5.917, 8.205, 5.858], [3.198, 1.151, 2.844], [0.264, 6.639, 2.394], [4.937, 10.326, 2.057], [2.489, 9.457, 10.923], [1.675, 8.598, 8.636], [6.963, 4.304, 9.306], [9.381, 9.481, 5.915], [9.54, 4.327, 5.22], [3.964, 10.133, 7.36], [5.816, 0.942, 5.656], [6.692, 6.769, 8.499]], "Si": [[5.471, 4.952, 4.04], [1.706, 6.683, 5.832], [7.152, 3.356, 10.661], [7.794, 9.43, 9.5], [4.081, 9.454, 3.144], [8.41, 3.28, 5.895], [2.454, 4.502, 11.028], [4.64, 0.902, 2.127], [6.089, 2.071, 4.499], [9.595, 0.547, 10.605], [0.428, 5.142, 1.78], [9.556, 7.314, 10.704], [4.937, 1.461, 10.144], [5.216, 5.046, 0.979]], "Ti": [[2.603, 7.027, 8.784], [1.943, 10.999, 3.531], [9.883, 0.035, 2.586], [3.435, 10.05, 9.064], [0.908, 9.184, 10.277], [1.343, 1.519, 6.303], [8.013, 5.297, 8.302]]}}, "run_times": ["melt and quench on the learned potential PET-MAD-S 1.6 (with VASP's single points, to correct its pressure), 6 runs (98 to 102 atoms): 4,505 to 8,507 s each on 4 vCPUs (AMD EPYC, Intel Xeon).", "r²SCAN+rVV10 relaxation in VASP, 6 runs (98 to 102 atoms): 326 to 1,844 s each on 16 vCPUs (AMD EPYC, Intel Xeon).", "r²SCAN response to a field in VASP, 4 runs (99 to 102 atoms): 1,094 to 2,241 s each on 16 vCPUs (AMD EPYC).", "r²SCAN+rVV10 force constants in VASP, 4 runs (99 to 102 atoms): 861 to 1,335 s each on 16 vCPUs (AMD EPYC, Intel Xeon).", "r²SCAN+rVV10 elastic constants in VASP, with no result, 2 runs: 1,458 to 2,288 s each on 16 vCPUs (AMD EPYC).", "HSE06 levels in VASP, 4 runs (99 to 102 atoms): 120 to 251 s each on 16 vCPUs (AMD EPYC, Intel Xeon).", "r²SCAN optical spectrum in VASP, 4 runs (99 to 102 atoms): 546 to 739 s each on 16 vCPUs (AMD EPYC).", "r²SCAN+rVV10 elastic constants in VASP, 4 runs (98 to 102 atoms): 1,355 to 2,308 s each on 16 vCPUs (AMD EPYC)."]}